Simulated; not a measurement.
{"formula": "TlCl", "space_group": "Pm-3m", "property": "the gap in a hybrid whose exact exchange follows the crystal's screening at every distance", "method": {"name": "a range-separated dielectric-dependent hybrid, starting from the crystal as relaxed in r²SCAN+rVV10", "program": "dft", "run_in": "DD-RSH-CAM with spin–orbit coupling", "in_general": "DD-RSH-CAM (Chen et al., 2018, Phys. Rev. Materials 2, 073803) has full exact exchange at short range, and at long range a share 1/ε∞, by r²SCAN. Elements beyond Ni bring spin–orbit coupling, except beside some lanthanides. Zero-point motion is omitted. On 37 semiconductors without O or Cu, at measured cells, its mean error was 0.16 eV, and plain HSE06's 0.22. Many oxides' gaps are 0.5 to 1 eV too wide. The DFT code gives the permittivity, the screening and the levels. Our own scripts fit the range, and find the band edges, taking levels between the k-mesh's points from a like hybrid of shorter range."}, "notes": ["The share at long range is the inverse of the electronic permittivity, which by perturbation theory in r²SCAN is 5.11."], "values": {"band_gap_by_DD-RSH-CAM_in_eV": 2.78, "excess_of_the_least_direct_gap_over_the_band_gap_by_DD-RSH-CAM_in_eV": 0.26, "electronic_permittivity_by_r²SCAN": 5.11, "inverse_range_of_the_screening_in_Å⁻¹": 1.23}, "structure": {"cell": {"a": 3.794}, "sites": [["Tl", "1a", 0, 0, 0], ["Cl", "1b", 0.5, 0.5, 0.5]], "relaxed_in": "r²SCAN+rVV10", "starting_structure": "a measured one from the Crystallography Open Database"}, "notes_on_the_results": {"notes": ["The DFT code calculated the crystal as relaxed in r²SCAN+rVV10, with no atom moved, and made its orbitals self-consistent in the dielectric-dependent hybrid DD-RSH-CAM. Here its share of exact exchange falls from 100% at short range to 19.6% at long range, and the rest is PBE's. The share is half way down when two electrons are 0.39 Å apart.", "The inverse range, μ = 1.23 Å⁻¹, is fitted to the screening, as calculated at 250 wavevectors in the random-phase approximation on r²SCAN's bands.", "Band gap in DD-RSH-CAM, with spin–orbit coupling: 2.78 eV, indirect, from X to R. The least direct gap is 3.04 eV, at X. Without the coupling the band gap is 3.20 eV, and direct."]}, "run_times": {"this_calculation": ["r²SCAN DFPT permittivity and Born charges with their ground state (2 atoms, 256 k-points, 256-point k-mesh for the field's response in a reduced basis): 18 s on 4 vCPUs (AMD EPYC).", "RPA@r²SCAN dielectric matrix at one q-point with its ground state (2 atoms, 2×2×2 k-mesh, 490 empty bands, 150 eV screening cutoff): 2 s on 4 vCPUs (AMD EPYC).", "DD-RSH-CAM single point (2 atoms, 256 k-points): 9 s on 16 vCPUs (Intel Xeon).", "DD-RSH-CAM's screened stand-in single point with band energies (2 atoms, 256 k-points, bands at 1 k-point): 13 s on 16 vCPUs (Intel Xeon).", "r²SCAN+SOC single point with band energies (2 atoms, 108 k-points, with a search for the band edges over many further k-points): 5 s on 4 vCPUs (AMD EPYC).", "DD-RSH-CAM+SOC single point (2 atoms, 256 k-points): 13 s on 16 vCPUs (AMD EPYC).", "Together these used 11 vCPU-minutes."]}}